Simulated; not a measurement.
{"material": "amorphous Si₀.₉Al₀.₁O₁.₉₅ on InAlAs₂", "family": "amorphous insulators on silicon, germanium and other cubic channels", "design": {"channel": "InAlAs2", "host": "Si", "guest": "Al", "share": 0.1, "nitrogen": 0}, "what": "one periodic stack of amorphous Si₀.₉Al₀.₁O₁.₉₅ and InAlAs₂(001), with two interfaces", "formula": "Al30In24As40O119Si49", "method": "A stack is periodic, with two abrupt interfaces on InAlAs₂(001), and has no native oxide, interlayer, hydrogen or fixed charge. Both of the channel's faces end in Al and In. The insulator has just enough extra anions to take the electrons of the faces' cut bonds. The channel is an unstrained, ordered cell of eight atoms, and not a random alloy. The insulator was melted and quenched between the faces by the learned potential PET-MAD, with every mass set to 25 u, under restraints that keep the channel whole, its back bonds free of anions, the anions apart and the film unpolarised. Then r²SCAN relaxed it for up to about eight steps at one k-point, with the channel's inner planes held, and lined up the two sides by the potentials at their atoms. The insulator's edges are medians over 6 cells of the glass alone, which PET-MAD quenched and r²SCAN relaxed. They are from PBE0 with 1/ε∞ of exact exchange, in one snapshot of PET-MAD's zero-point and 300 K vibrations. The channel's edges are HSE06's at r²SCAN's lattice, with the valence edge raised as spin–orbit coupling raises r²SCAN's. The code is our DFT code, but for the channel's lattice and spin–orbit shift and the glass's ε∞, which are VASP's.", "check_against_measurements": {"summary": "This method failed its check, against internal photoemission from one group on 12 channels and photoemission from seven groups on silicon. Between channels, a change in the insulator's conduction edge over the channel's valence edge was 0.68 eV off (root mean square), where 0.5 was allowed and predicting no change gives 0.70. A change of insulator was 0.69 eV off for electrons, against 0.64, and 0.87 for holes, against 0.92. Without silica, both were about twice as far off as predicting no change. Against internal photoemission, the conduction edges of insulators other than silica lay 0.5 eV too low on silicon, on average, and 0.5 eV too high on germanium. Barriers for holes were 0.7 eV too high on average, and Al₂O₃'s and HfO₂'s on silicon 0.9 to 2.3 eV too high. Nine of the alloy channels weren't compared, SiGe among them. The channel's gap, which the barrier for electrons subtracts, is unchecked, as are the density, the permittivity and the bonds.", "properties": {}}, "caveats": ["The potential feels no long-range field, and it sets where the ions near the interface end up, and so the interface's dipole. Melting eight pairs again in r²SCAN moved their mean barriers by up to 0.7 eV, and the standard errors leave that out.", "A stack has a gap if r²SCAN gives it over 0.3 eV at its one k-point. The others are averaged in, and the mean is unsound if they are the majority.", "By our own rule, a cell is partly crystallised if its cations' strongest Bragg peak is over half a perfect crystal's. Glassy ones have 0.15 to 0.4 of it, and some lie between.", "The hybrid's gaps of these glasses can miss those of real films by about 2 eV either way. Silica's is 9.9 eV against a measured 8.9 (Afanas'ev and Stesmans, 2000)."], "this_stack": {"electron_barrier_ev": 3.845, "hole_barrier_ev": 4.115, "r2scan_gap_at_one_k_point_ev": 0.547}, "mean_of_all_stacks": {"electron_barrier_ev": 3.741, "hole_barrier_ev": 4.214, "percent_with_a_gap": 100.0}, "partly_crystallised": false, "strongest_bragg_peak_of_the_cations": 0.265, "mean_atom_of_the_channel_faces": {"bonds_to_insulator_anions": 2.25, "bonds_to_insulator_cations": 0.25, "bonds_along_the_face": 0.0, "share_with_under_four_bonds": 0.188}, "largest_force_left_ev_angstrom": 0.138, "quench_ps": 13.8, "structure_from_learned_potential": {"lattice_angstrom": [[11.771, 0.0, 0.0], [0.0, 11.771, 0.0], [0.0, 0.0, 33.218]], "sites_fractional": [["Al", 0.0125, 0.0328, 0.4496], ["In", 0.2743, 0.2789, 0.4249], ["Al", 0.9807, 0.5254, 0.4465], ["In", 0.2667, 0.786, 0.4253], ["Al", 0.5127, 0.9709, 0.464], ["In", 0.7668, 0.271, 0.4226], ["Al", 0.4879, 0.4908, 0.44], ["In", 0.7942, 0.8132, 0.4373], ["As", 0.1075, 0.3863, 0.3958], ["As", 0.4081, 0.1198, 0.4033], ["As", 0.1052, 0.8964, 0.3941], ["As", 0.3934, 0.6288, 0.3959], ["As", 0.6066, 0.3844, 0.3928], ["As", 0.891, 0.1153, 0.3927], ["As", 0.6097, 0.8834, 0.4005], ["As", 0.8891, 0.6444, 0.3955], ["Al", 0.0056, 0.251, 0.3527], ["In", 0.26, 0.0124, 0.3545], ["Al", 0.0084, 0.7584, 0.3516], ["In", 0.2519, 0.5027, 0.3532], ["Al", 0.4976, 0.2457, 0.3528], ["In", 0.7451, 0.997, 0.3522], ["Al", 0.5086, 0.7538, 0.3535], ["In", 0.7558, 0.5126, 0.3528], ["As", 0.1142, 0.125, 0.3101], ["As", 0.3858, 0.375, 0.3101], ["As", 0.1142, 0.625, 0.3101], ["As", 0.3858, 0.875, 0.3101], ["As", 0.6142, 0.125, 0.3101], ["As", 0.8858, 0.375, 0.3101], ["As", 0.6142, 0.625, 0.3101], ["As", 0.8858, 0.875, 0.3101], ["Al", 0.0, 0.0, 0.2658], ["In", 0.25, 0.25, 0.2658], ["Al", 0.0, 0.5, 0.2658], ["In", 0.25, 0.75, 0.2658], ["Al", 0.5, 0.0, 0.2658], ["In", 0.75, 0.25, 0.2658], ["Al", 0.5, 0.5, 0.2658], ["In", 0.75, 0.75, 0.2658], ["As", 0.1142, 0.375, 0.2215], ["As", 0.3858, 0.125, 0.2215], ["As", 0.1142, 0.875, 0.2215], ["As", 0.3858, 0.625, 0.2215], ["As", 0.6142, 0.375, 0.2215], ["As", 0.8858, 0.125, 0.2215], ["As", 0.6142, 0.875, 0.2215], ["As", 0.8858, 0.625, 0.2215], ["Al", 0.0, 0.25, 0.1772], ["In", 0.25, 0.0, 0.1772], ["Al", 0.0, 0.75, 0.1772], ["In", 0.25, 0.5, 0.1772], ["Al", 0.5, 0.25, 0.1772], ["In", 0.75, 0.0, 0.1772], ["Al", 0.5, 0.75, 0.1772], ["In", 0.75, 0.5, 0.1772], ["As", 0.1142, 0.125, 0.1329], ["As", 0.3858, 0.375, 0.1329], ["As", 0.1142, 0.625, 0.1329], ["As", 0.3858, 0.875, 0.1329], ["As", 0.6142, 0.125, 0.1329], ["As", 0.8858, 0.375, 0.1329], ["As", 0.6142, 0.625, 0.1329], ["As", 0.8858, 0.875, 0.1329], ["Al", 0.988, 0.0074, 0.0872], ["In", 0.2474, 0.2515, 0.09], ["Al", 0.9865, 0.5046, 0.0865], ["In", 0.2514, 0.7478, 0.0889], ["Al", 0.5035, 0.0019, 0.0882], ["In", 0.7531, 0.2495, 0.0877], ["Al", 0.5049, 0.4975, 0.0892], ["In", 0.7494, 0.7462, 0.0845], ["As", 0.108, 0.3716, 0.0483], ["As", 0.39, 0.1344, 0.0446], ["As", 0.1023, 0.8698, 0.0439], ["As", 0.4057, 0.6376, 0.0467], ["As", 0.5975, 0.357, 0.0453], ["As", 0.8953, 0.1413, 0.0402], ["As", 0.6251, 0.8986, 0.0393], ["As", 0.8663, 0.6128, 0.0378], ["Al", 0.0236, 0.2727, 0.9843], ["In", 0.2684, 0.9786, 0.0133], ["Al", 0.0679, 0.7643, 0.9809], ["In", 0.2551, 0.5005, 0.0145], ["Al", 0.4702, 0.2618, 0.9899], ["In", 0.7292, 0.0649, 0.994], ["Al", 0.5017, 0.7867, 0.9958], ["In", 0.7253, 0.4726, 0.9964], ["O", 0.5843, 0.172, 0.9699], ["O", 0.3237, 0.4101, 0.774], ["Si", 0.1412, 0.0337, 0.5233], ["Al", 0.2365, 0.4496, 0.896], ["O", 0.6123, 0.1065, 0.6378], ["Si", 0.1611, 0.0656, 0.7427], ["O", 0.4028, 0.6765, 0.6616], ["Si", 0.0575, 0.5246, 0.958], ["O", 0.3661, 0.6356, 0.9573], ["O", 0.7866, 0.0021, 0.6891], ["O", 0.2751, 0.9932, 0.5365], ["O", 0.7984, 0.2411, 0.4896], ["Si", 0.9261, 0.8921, 0.5232], ["Si", 0.44, 0.5142, 0.9522], ["O", 0.6196, 0.3854, 0.6882], ["O", 0.567, 0.1803, 0.8824], ["O", 0.9766, 0.3496, 0.5241], ["O", 0.1652, 0.5614, 0.7941], ["Al", 0.6341, 0.7922, 0.8191], ["Al", 0.5105, 0.1251, 0.926], ["O", 0.395, 0.4693, 0.9093], ["Si", 0.1121, 0.0525, 0.8819], ["Si", 0.2268, 0.6443, 0.8263], ["O", 0.1581, 0.2221, 0.9693], ["O", 0.7669, 0.6659, 0.921], ["O", 0.5629, 0.6888, 0.5759], ["O", 0.0816, 0.6272, 0.5334], ["Si", 0.245, 0.2047, 0.9321], ["O", 0.9321, 0.7662, 0.878], ["O", 0.5709, 0.5217, 0.4809], ["O", 0.3326, 0.211, 0.5355], ["Si", 0.517, 0.4064, 0.6572], ["O", 0.7829, 0.2427, 0.6787], ["Si", 0.4865, 0.1526, 0.6301], ["O", 0.5782, 0.8261, 0.8677], ["Si", 0.8418, 0.3087, 0.9246], ["O", 0.3665, 0.8453, 0.9817], ["Si", 0.0886, 0.0581, 0.6598], ["O", 0.386, 0.8878, 0.4599], ["O", 0.4082, 0.6256, 0.7373], ["Si", 0.5683, 0.4535, 0.5233], ["O", 0.3441, 0.2213, 0.8139], ["O", 0.1941, 0.3171, 0.592], ["Si", 0.2057, 0.2149, 0.8136], ["O", 0.9724, 0.5802, 0.9193], ["O", 0.2842, 0.0287, 0.7257], ["O", 0.2107, 0.7743, 0.4906], ["O", 0.4467, 0.0972, 0.5862], ["O", 0.8334, 0.4406, 0.7074], ["O", 0.546, 0.5951, 0.8809], ["O", 0.6143, 0.9079, 0.5619], ["O", 0.7389, 0.6882, 0.8218], ["Si", 0.0345, 0.811, 0.8499], ["O", 0.836, 0.9911, 0.8625], ["Si", 0.327, 0.4469, 0.506], ["O", 0.9876, 0.4156, 0.971], ["O", 0.4391, 0.3928, 0.8466], ["O", 0.18, 0.7794, 0.9463], ["O", 0.3134, 0.7233, 0.8011], ["O", 0.3, 0.5671, 0.8595], ["O", 0.0803, 0.1018, 0.7053], ["O", 0.0966, 0.9239, 0.8667], ["Si", 0.1696, 0.6415, 0.4967], ["O", 0.0014, 0.5703, 0.6966], ["O", 0.1862, 0.4937, 0.9449], ["O", 0.8904, 0.0212, 0.7851], ["O", 0.2238, 0.5716, 0.6919], ["O", 0.5309, 0.7681, 0.7821], ["Si", 0.74, 0.3425, 0.7079], ["O", 0.5595, 0.7737, 0.9444], ["Si", 0.8943, 0.7083, 0.9196], ["O", 0.2147, 0.3702, 0.515], ["O", 0.7809, 0.6493, 0.6993], ["O", 0.5736, 0.5495, 0.9588], ["O", 0.9988, 0.176, 0.4689], ["Si", 0.0903, 0.3085, 0.6255], ["Si", 0.9726, 0.9188, 0.7701], ["O", 0.3975, 0.1075, 0.6628], ["O", 0.4659, 0.0541, 0.5053], ["O", 0.7104, 0.1219, 0.8215], ["Si", 0.9333, 0.2853, 0.4843], ["O", 0.8961, 0.5304, 0.5615], ["O", 0.9248, 0.9139, 0.4725], ["O", 0.9927, 0.0897, 0.9022], ["O", 0.2891, 0.5776, 0.5045], ["Si", 0.662, 0.3623, 0.7908], ["Si", 0.2116, 0.2662, 0.548], ["O", 0.4088, 0.4587, 0.6802], ["O", 0.0445, 0.9468, 0.5398], ["O", 0.8203, 0.9633, 0.5392], ["O", 0.1146, 0.5942, 0.4554], ["Si", 0.4342, 0.675, 0.7827], ["O", 0.235, 0.2997, 0.8981], ["Si", 0.5035, 0.8546, 0.9058], ["Si", 0.9734, 0.4882, 0.876], ["Si", 0.8768, 0.5665, 0.7189], ["Si", 0.5156, 0.8157, 0.5727], ["O", 0.6075, 0.772, 0.667], ["O", 0.3732, 0.8018, 0.9036], ["O", 0.4342, 0.4402, 0.536], ["O", 0.7077, 0.9079, 0.801], ["O", 0.121, 0.4169, 0.7384], ["O", 0.4081, 0.4086, 0.9827], ["O", 0.9017, 0.5887, 0.4857], ["Al", 0.3223, 0.8646, 0.5077], ["O", 0.1495, 0.3409, 0.8139], ["O", 0.1152, 0.3934, 0.6616], ["O", 0.3824, 0.1949, 0.9468], ["Si", 0.716, 0.2488, 0.5305], ["O", 0.9132, 0.3816, 0.449], ["Si", 0.627, 0.583, 0.5963], ["O", 0.6538, 0.9532, 0.4852], ["O", 0.174, 0.1764, 0.7685], ["O", 0.4854, 0.2912, 0.6311], ["O", 0.4974, 0.9816, 0.9214], ["Si", 0.3264, 0.0016, 0.681], ["Si", 0.1883, 0.4327, 0.7804], ["O", 0.7248, 0.2966, 0.7535], ["O", 0.7908, 0.3173, 0.5633], ["O", 0.7902, 0.1969, 0.8927], ["O", 0.8959, 0.5382, 0.8407], ["Si", 0.1141, 0.4899, 0.6975], ["O", 0.8316, 0.8147, 0.6534], ["O", 0.1238, 0.1612, 0.5402], ["Si", 0.4112, 0.3399, 0.8034], ["Si", 0.6861, 0.9865, 0.532], ["O", 0.4585, 0.8493, 0.6146], ["Si", 0.8869, 0.9136, 0.6818], ["O", 0.6534, 0.508, 0.5557], ["Si", 0.7353, 0.7187, 0.6613], ["Si", 0.7843, 0.0062, 0.817], ["O", 0.9064, 0.7599, 0.5343], ["O", 0.9063, 0.2252, 0.955], ["O", 0.7105, 0.4898, 0.7898], ["O", 0.9405, 0.7806, 0.9564], ["O", 0.4244, 0.8128, 0.5373], ["O", 0.609, 0.3224, 0.5157], ["Al", 0.623, 0.6476, 0.9204], ["O", 0.6758, 0.1227, 0.5413], ["O", 0.9854, 0.9696, 0.6523], ["O", 0.469, 0.5716, 0.8118], ["Al", 0.7232, 0.1158, 0.67], ["O", 0.1329, 0.7167, 0.8493], ["O", 0.9186, 0.3708, 0.8908], ["O", 0.1448, 0.0196, 0.4752], ["Si", 0.4441, 0.5276, 0.8589], ["O", 0.1053, 0.4818, 0.8711], ["O", 0.7323, 0.6346, 0.6215], ["O", 0.688, 0.3267, 0.8372], ["O", 0.9801, 0.8238, 0.8051], ["O", 0.1434, 0.1278, 0.843], ["Si", 0.9076, 0.3927, 0.5647], ["O", 0.7445, 0.3875, 0.9419], ["O", 0.7915, 0.0108, 0.9397], ["O", 0.9356, 0.8719, 0.7252], ["Si", 0.391, 0.0898, 0.5428], ["Si", 0.3131, 0.7619, 0.9451], ["O", 0.08, 0.6191, 0.9919], ["O", 0.2151, 0.0766, 0.9138], ["Si", 0.8576, 0.0642, 0.903], ["O", 0.5521, 0.5006, 0.6236], ["O", 0.5305, 0.3335, 0.7794], ["O", 0.8858, 0.5967, 0.7658], ["O", 0.1027, 0.9614, 0.7655], ["Si", 0.6797, 0.2047, 0.8585], ["O", 0.4072, 0.8913, 0.6852], ["Si", 0.8049, 0.5815, 0.806], ["O", 0.977, 0.3559, 0.6033], ["O", 0.3709, 0.4088, 0.4599], ["Si", 0.9425, 0.6256, 0.5297], ["Si", 0.4719, 0.7947, 0.6595], ["O", 0.2114, 0.9947, 0.6521], ["Si", 0.361, 0.5825, 0.6949], ["O", 0.0759, 0.1728, 0.6323]]}, "structure_after_r2scan": {"lattice_angstrom": [[11.771, 0.0, 0.0], [0.0, 11.771, 0.0], [0.0, 0.0, 33.218]], "sites_fractional": [["Al", 0.0172, 0.019, 0.4535], ["In", 0.269, 0.2755, 0.4269], ["Al", 0.9852, 0.5142, 0.4513], ["In", 0.2688, 0.7817, 0.4308], ["Al", 0.5164, 0.9626, 0.4701], ["In", 0.77, 0.2678, 0.4267], ["Al", 0.4912, 0.4872, 0.4414], ["In", 0.7957, 0.805, 0.4379], ["As", 0.1063, 0.3861, 0.3967], ["As", 0.4058, 0.1194, 0.4053], ["As", 0.1084, 0.8899, 0.397], ["As", 0.3956, 0.6288, 0.3983], ["As", 0.6101, 0.3794, 0.3946], ["As", 0.8948, 0.1135, 0.3956], ["As", 0.6119, 0.8837, 0.4032], ["As", 0.8936, 0.6363, 0.3991], ["Al", 0.0045, 0.2502, 0.3531], ["In", 0.2586, 0.0105, 0.3555], ["Al", 0.0068, 0.7553, 0.3529], ["In", 0.2528, 0.5038, 0.3541], ["Al", 0.4966, 0.2445, 0.3536], ["In", 0.7468, 0.9987, 0.3535], ["Al", 0.5089, 0.7545, 0.3544], ["In", 0.756, 0.5115, 0.3539], ["As", 0.1142, 0.125, 0.3101], ["As", 0.3858, 0.375, 0.3101], ["As", 0.1142, 0.625, 0.3101], ["As", 0.3858, 0.875, 0.3101], ["As", 0.6142, 0.125, 0.3101], ["As", 0.8858, 0.375, 0.3101], ["As", 0.6142, 0.625, 0.3101], ["As", 0.8858, 0.875, 0.3101], ["Al", 0.0, 0.0, 0.2658], ["In", 0.25, 0.25, 0.2658], ["Al", 0.0, 0.5, 0.2658], ["In", 0.25, 0.75, 0.2658], ["Al", 0.5, 0.0, 0.2658], ["In", 0.75, 0.25, 0.2658], ["Al", 0.5, 0.5, 0.2658], ["In", 0.75, 0.75, 0.2658], ["As", 0.1142, 0.375, 0.2215], ["As", 0.3858, 0.125, 0.2215], ["As", 0.1142, 0.875, 0.2215], ["As", 0.3858, 0.625, 0.2215], ["As", 0.6142, 0.375, 0.2215], ["As", 0.8858, 0.125, 0.2215], ["As", 0.6142, 0.875, 0.2215], ["As", 0.8858, 0.625, 0.2215], ["Al", 0.0, 0.25, 0.1772], ["In", 0.25, 0.0, 0.1772], ["Al", 0.0, 0.75, 0.1772], ["In", 0.25, 0.5, 0.1772], ["Al", 0.5, 0.25, 0.1772], ["In", 0.75, 0.0, 0.1772], ["Al", 0.5, 0.75, 0.1772], ["In", 0.75, 0.5, 0.1772], ["As", 0.1142, 0.125, 0.1329], ["As", 0.3858, 0.375, 0.1329], ["As", 0.1142, 0.625, 0.1329], ["As", 0.3858, 0.875, 0.1329], ["As", 0.6142, 0.125, 0.1329], ["As", 0.8858, 0.375, 0.1329], ["As", 0.6142, 0.625, 0.1329], ["As", 0.8858, 0.875, 0.1329], ["Al", 0.9907, 0.0045, 0.0877], ["In", 0.2509, 0.2478, 0.0905], ["Al", 0.9878, 0.5037, 0.0864], ["In", 0.2505, 0.7493, 0.089], ["Al", 0.5044, 0.9997, 0.0884], ["In", 0.7545, 0.2485, 0.088], ["Al", 0.5074, 0.4949, 0.0896], ["In", 0.752, 0.7445, 0.085], ["As", 0.1118, 0.3685, 0.0499], ["As", 0.3909, 0.1307, 0.0454], ["As", 0.1028, 0.8684, 0.0438], ["As", 0.4051, 0.6342, 0.0486], ["As", 0.6024, 0.3574, 0.0458], ["As", 0.898, 0.1387, 0.0419], ["As", 0.6267, 0.8942, 0.0412], ["As", 0.8704, 0.6147, 0.038], ["Al", 0.0303, 0.2654, 0.9877], ["In", 0.2665, 0.9799, 0.0112], ["Al", 0.0711, 0.7541, 0.983], ["In", 0.258, 0.497, 0.0145], ["Al", 0.4758, 0.2573, 0.9926], ["In", 0.7316, 0.0586, 0.9964], ["Al", 0.5035, 0.7763, 0.0001], ["In", 0.7296, 0.4738, 0.9963], ["O", 0.5883, 0.1653, 0.9731], ["O", 0.3325, 0.3878, 0.7761], ["Si", 0.1449, 0.0202, 0.527], ["Al", 0.2403, 0.4364, 0.8983], ["O", 0.6263, 0.09, 0.64], ["Si", 0.1701, 0.0475, 0.7464], ["O", 0.4185, 0.6575, 0.6645], ["Si", 0.0613, 0.5143, 0.9594], ["O", 0.3693, 0.6275, 0.9589], ["O", 0.8021, 0.982, 0.6888], ["O", 0.278, 0.9818, 0.542], ["O", 0.8025, 0.2279, 0.4946], ["Si", 0.9304, 0.8786, 0.5269], ["Si", 0.4472, 0.508, 0.9531], ["O", 0.6344, 0.3651, 0.6918], ["O", 0.5765, 0.1748, 0.8853], ["O", 0.9806, 0.3306, 0.5302], ["O", 0.1756, 0.5432, 0.7959], ["Al", 0.6404, 0.7752, 0.8238], ["Al", 0.5175, 0.1195, 0.9284], ["O", 0.3986, 0.4571, 0.9118], ["Si", 0.1175, 0.0363, 0.8854], ["Si", 0.2307, 0.6291, 0.8283], ["O", 0.1653, 0.2105, 0.9732], ["O", 0.7705, 0.6551, 0.9233], ["O", 0.557, 0.6739, 0.5847], ["O", 0.0862, 0.6174, 0.5393], ["Si", 0.2497, 0.1925, 0.9349], ["O", 0.937, 0.7558, 0.88], ["O", 0.5741, 0.5115, 0.4831], ["O", 0.339, 0.2005, 0.5462], ["Si", 0.5297, 0.3856, 0.6613], ["O", 0.7987, 0.22, 0.6835], ["Si", 0.4972, 0.1304, 0.6354], ["O", 0.5949, 0.7973, 0.8761], ["Si", 0.8486, 0.2954, 0.9277], ["O", 0.3702, 0.8372, 0.9852], ["Si", 0.105, 0.0394, 0.6626], ["O", 0.3928, 0.8765, 0.4666], ["O", 0.4124, 0.615, 0.7403], ["Si", 0.5717, 0.4421, 0.5249], ["O", 0.3494, 0.2024, 0.8186], ["O", 0.1877, 0.3134, 0.5927], ["Si", 0.2108, 0.1988, 0.8171], ["O", 0.9753, 0.5685, 0.9211], ["O", 0.2945, 0.0082, 0.7317], ["O", 0.2169, 0.7631, 0.4966], ["O", 0.4498, 0.0746, 0.5929], ["O", 0.85, 0.4176, 0.7116], ["O", 0.5485, 0.5791, 0.8823], ["O", 0.6255, 0.8911, 0.5675], ["O", 0.7462, 0.6732, 0.8238], ["Si", 0.0401, 0.7969, 0.8515], ["O", 0.8427, 0.9786, 0.865], ["Si", 0.3319, 0.4359, 0.5079], ["O", 0.9907, 0.4077, 0.974], ["O", 0.4409, 0.3765, 0.8495], ["O", 0.1852, 0.7732, 0.9496], ["O", 0.317, 0.7113, 0.8046], ["O", 0.3031, 0.554, 0.8624], ["O", 0.0922, 0.0821, 0.7082], ["O", 0.1049, 0.9085, 0.8686], ["Si", 0.1734, 0.6308, 0.5022], ["O", 0.0136, 0.5545, 0.7], ["O", 0.1899, 0.4806, 0.9471], ["O", 0.8923, 0.0019, 0.787], ["O", 0.2362, 0.551, 0.6941], ["O", 0.5332, 0.7547, 0.7887], ["Si", 0.7542, 0.3214, 0.7113], ["O", 0.5632, 0.7669, 0.9495], ["Si", 0.8981, 0.6972, 0.9211], ["O", 0.2232, 0.3519, 0.5153], ["O", 0.79, 0.6251, 0.7015], ["O", 0.5795, 0.5471, 0.9591], ["O", 0.0017, 0.1587, 0.4749], ["Si", 0.0927, 0.2918, 0.628], ["Si", 0.9784, 0.9025, 0.772], ["O", 0.4206, 0.081, 0.6713], ["O", 0.4684, 0.0469, 0.5111], ["O", 0.7192, 0.1113, 0.8244], ["Si", 0.9379, 0.2698, 0.4893], ["O", 0.9049, 0.5155, 0.5677], ["O", 0.9286, 0.9015, 0.4768], ["O", 0.999, 0.0682, 0.9074], ["O", 0.2909, 0.5651, 0.5114], ["Si", 0.6709, 0.3464, 0.7934], ["Si", 0.2143, 0.2548, 0.5505], ["O", 0.4267, 0.4423, 0.6862], ["O", 0.0488, 0.9334, 0.5443], ["O", 0.8267, 0.9519, 0.5442], ["O", 0.1182, 0.5834, 0.4613], ["Si", 0.4368, 0.6618, 0.7858], ["O", 0.2379, 0.287, 0.9011], ["Si", 0.5122, 0.8461, 0.9103], ["Si", 0.9768, 0.4746, 0.8778], ["Si", 0.8882, 0.546, 0.7211], ["Si", 0.5225, 0.805, 0.5793], ["O", 0.6213, 0.7543, 0.6733], ["O", 0.3804, 0.7989, 0.907], ["O", 0.4384, 0.4267, 0.5382], ["O", 0.7049, 0.8968, 0.8073], ["O", 0.13, 0.3989, 0.7406], ["O", 0.4158, 0.405, 0.9853], ["O", 0.9072, 0.5711, 0.4917], ["Al", 0.328, 0.8531, 0.5136], ["O", 0.1578, 0.3262, 0.8169], ["O", 0.1211, 0.375, 0.6644], ["O", 0.3873, 0.1852, 0.9494], ["Si", 0.7187, 0.2368, 0.5346], ["O", 0.9213, 0.3687, 0.455], ["Si", 0.63, 0.5667, 0.5994], ["O", 0.6556, 0.9446, 0.491], ["O", 0.1797, 0.1588, 0.7723], ["O", 0.491, 0.2686, 0.6382], ["O", 0.5108, 0.9753, 0.9227], ["Si", 0.3415, 0.9788, 0.6876], ["Si", 0.1978, 0.4143, 0.7822], ["O", 0.7358, 0.279, 0.7573], ["O", 0.7897, 0.3077, 0.5679], ["O", 0.7986, 0.1836, 0.8958], ["O", 0.8976, 0.5224, 0.843], ["Si", 0.1245, 0.4719, 0.6995], ["O", 0.8469, 0.7903, 0.6564], ["O", 0.129, 0.148, 0.5436], ["Si", 0.4179, 0.3192, 0.8065], ["Si", 0.6922, 0.9747, 0.5373], ["O", 0.4742, 0.8435, 0.6224], ["Si", 0.9024, 0.8928, 0.6828], ["O", 0.6552, 0.5014, 0.5571], ["Si", 0.7464, 0.6986, 0.6641], ["Si", 0.7887, 0.9929, 0.8199], ["O", 0.9095, 0.7467, 0.5393], ["O", 0.9164, 0.2139, 0.9577], ["O", 0.7134, 0.4761, 0.7912], ["O", 0.9441, 0.7684, 0.9583], ["O", 0.4273, 0.8076, 0.5457], ["O", 0.6126, 0.3104, 0.5192], ["Al", 0.6253, 0.6488, 0.9186], ["O", 0.6806, 0.111, 0.5475], ["O", 0.0038, 0.9482, 0.6548], ["O", 0.4679, 0.5542, 0.8135], ["Al", 0.7399, 0.0965, 0.6704], ["O", 0.135, 0.6988, 0.8515], ["O", 0.9235, 0.3583, 0.8939], ["O", 0.1499, 0.0036, 0.4793], ["Si", 0.446, 0.5117, 0.8608], ["O", 0.1087, 0.4678, 0.8738], ["O", 0.7371, 0.6177, 0.624], ["O", 0.7008, 0.3172, 0.8402], ["O", 0.9842, 0.8077, 0.8072], ["O", 0.1453, 0.1172, 0.8476], ["Si", 0.9101, 0.377, 0.5698], ["O", 0.7496, 0.3703, 0.9459], ["O", 0.7943, 0.0002, 0.9426], ["O", 0.9463, 0.8537, 0.7273], ["Si", 0.3938, 0.0771, 0.5492], ["Si", 0.3185, 0.7558, 0.9478], ["O", 0.0875, 0.6088, 0.9934], ["O", 0.2194, 0.0622, 0.918], ["Si", 0.8629, 0.0501, 0.9058], ["O", 0.5649, 0.4747, 0.6264], ["O", 0.5397, 0.3103, 0.7844], ["O", 0.8944, 0.5783, 0.7681], ["O", 0.1083, 0.9469, 0.7702], ["Si", 0.6898, 0.1949, 0.8611], ["O", 0.4169, 0.8648, 0.6938], ["Si", 0.81, 0.5659, 0.8072], ["O", 0.9714, 0.3318, 0.6096], ["O", 0.3731, 0.407, 0.4612], ["Si", 0.9475, 0.6118, 0.5351], ["Si", 0.4857, 0.7773, 0.6651], ["O", 0.229, 0.9767, 0.6575], ["Si", 0.3731, 0.5656, 0.6977], ["O", 0.0939, 0.1551, 0.6357]]}, "definitions": "The barrier for holes is the channel's valence edge less the insulator's, and that for electrons is the insulator's conduction edge less the channel's. By our own rule, the glass's valence edge passes over one filled level for every 20 anions, which in oxides usually puts it 0.2 to 0.7 eV under the highest, and with nitrogen can put it further. Its conduction edge passes over up to as many empty levels that are spread over fewer than ten atoms.", "run_times": ["r²SCAN and HSE06 on the channel's crystal in our DFT code (8 atoms): 322 s on 16 vCPUs (Intel Xeon).", "melt, quench and vibrations of the glass with PET-MAD, 6 runs (118 atoms): 2,426 to 2,746 s each on 4 vCPUs (AMD EPYC).", "r²SCAN relaxation of the glass in our DFT code, 6 runs (118 atoms): 82 to 181 s each on 16 vCPUs (AMD EPYC, Intel Xeon).", "levels of the glass in our DFT code, once with HSE06 and twice with dielectric-dependent PBE0, 6 runs (118 atoms): 219 to 574 s each on 16 vCPUs (AMD EPYC, Intel Xeon).", "melt and quench of the insulator on the channel with PET-MAD, 10 runs (262 atoms): 697 to 2,441 s each on 16 vCPUs (AMD EPYC, Intel Xeon).", "r²SCAN relaxation of the stack in our DFT code, 10 runs (262 atoms): 252 to 431 s each on 16 vCPUs (AMD EPYC, Intel Xeon)."]}